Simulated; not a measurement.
{"formula": "Ba3MgMo2O9", "space_group": "C2", "property": "piezoelectric response", "method": {"name": "r²SCAN+U (U = 2.7 eV on Mo), from the Berry phases and stresses of strained cells, the Born charges and the vibrations at Γ, at 0 K, with those charges from Berry phases, and with the electronic permittivity in HSE06, in its magnetic order", "program": "dft", "known_error": "In our tests of r²SCAN on three crystals like wurtzite, d₃₃ was 2 to 20% from the measured one, and a soft crystal's coefficients, or those whose electrons' and atoms' parts largely cancel, can be much further off; none of those tests was on a magnet."}, "notes": ["Perturbation theory here doesn't take r²SCAN with spin, so the electronic permittivity, on which k² and g rest in part, is HSE06's. In our tests HSE06's electronic permittivity was 5% below the measured one in MnO, and 7 to 25% below PBEsol+U's in four oxides.", "The coefficients are the independent ones of one domain, in Voigt's notation, with x along a and y in the plane of a and b. e is for a held strain, and d for a free crystal. Both change sign in the inverted crystal.", "The remaining notes are on the crystal's structure and ground state.", "The gap in r²SCAN+U may be too narrow, but a U on Mo or W can also open a gap in a crystal that is really a metal.", "r²SCAN+U can choose the wrong magnetic order, or give one to a crystal that really has none.", "A U can give moments to a compound with one d electron that really has none, as it does the metal SrVO₃, and VO₂, whose ions really pair.", "With a U, an order of the d orbitals can distort a crystal far more than it really does."], "values": {"largest_longitudinal_e_C_per_m2": 0.79, "largest_longitudinal_d_pC_per_N": 3.7, "largest_shear_d_pC_per_N": 6.2, "size_of_hydrostatic_d_pC_per_N": 4.6, "largest_longitudinal_g_mV_m_per_N": 17.2, "largest_thickness_coupling_k2_percent": 1.2, "largest_shear_thickness_coupling_k2_percent": 1.2, "largest_clamped_film_e31f_C_per_m2": 1.11, "largest_harvesting_figure_GPa": 5.5, "e_C_per_m2": {"e14": 0.18, "e16": -0.1, "e21": -0.58, "e22": -0.18, "e23": -1.04, "e25": 0.28, "e34": -0.25, "e36": 0.25}, "d_pC_per_N": {"d14": 2.3, "d16": -1.1, "d21": -1.8, "d22": 1.2, "d23": -4.1, "d25": 4.6, "d34": -3.0, "d36": 2.9}, "elastic_constants_GPa": {"C11": 246, "C12": 80.5, "C13": 72.0, "C22": 250, "C23": 74.4, "C33": 252, "C44": 76.0, "C55": 73.1, "C66": 79.9, "C15": 12.0, "C25": -7.3, "C35": 5.1, "C46": -6.6}}, "structure": {"cell": {"a": 10.031, "b": 5.716, "c": 7.052, "beta": 90.93}, "sites": [["Ba", "2a", 0, 0, 0], ["Ba", "4c", 0.1665, 0.4946, 0.3361], ["Mg", "2b", 0, 0.9993, 0.5], ["Mo", "4c", 0.1658, 0.4945, 0.8248], ["O", "2a", 0, 0.4987, 0], ["O", "4c", 0.0862, 0.2519, 0.6735], ["O", "4c", 0.0877, 0.736, 0.681], ["O", "4c", 0.1726, 0.9913, 0.3285], ["O", "4c", 0.247, 0.2735, 0.0012]], "relaxed_in": "r²SCAN+U (U = 2.7 eV on Mo)", "starting_structure": "a calculated one from the Alexandria database"}, "ground_state": {"method": "r²SCAN+U", "program": "dft", "energy_above_hull_meV_per_atom": 12, "magnetic_order": "antiferromagnetic"}, "notes_on_the_results": {"notes": ["The longitudinal e is largest in size along (x, y, z) = (−0.41, 0.61, 0.68), at −0.79 C/m². Of that, −0.02 comes from the electrons with the atoms held, and −0.77 from the atoms' shifts.", "A plate's most nearly longitudinal thickness vibration has a coupling k² of up to 1.2%, with the plate's normal along (x, y, z) = (−0.41, 0.59, 0.70). Along it, the static permittivity with the cell held is 24.3, and the stiffness against stretching is 239 GPa. A shear thickness vibration's k² is up to 1.2%, with the normal along (x, y, z) = (−0.33, 0.88, 0.35). Its motion is along (x, y, z) = (−0.33, −0.44, 0.83), with an e of 0.46 C/m² in size and a stiffness at zero field of 77.7 GPa. The static permittivity along that normal is 25.2.", "In a film that its substrate holds in the plane, the transverse coefficient e₃₁,f, which is the charge on its faces for a stretch in the plane, is up to 1.11 C/m² in size, with the film's normal along b. With that normal, e₃₁,f is −1.11 C/m² for a stretch along (x, y, z) = (−0.42, 0.00, 0.91), against −0.39 for one across that. Of the −1.11, −0.09 comes from the electrons with the atoms held, and −1.02 from the atoms' shifts. The harvesting figure e₃₁,f²/ε is up to 5.5 GPa, with the normal along b, where the film's relative permittivity is 25.6.", "In size, the largest longitudinal d is 3.7 pC/N, along (x, y, z) = (−0.46, 0.55, 0.70). The largest voltage coefficient g of a plate with electrodes on its faces, which is d over the free crystal's permittivity, both along its normal, is 17.2 mV m/N, along (x, y, z) = (−0.45, 0.54, 0.71). The largest shear coefficient of any cut is 6.2 pC/N in size, with the field along (x, y, z) = (−0.25, 0.86, 0.45), and the shear in a plane that contains the field. The hydrostatic coefficient, which is the polarisation that an equal pressure on all sides gives, is 4.6 pC/N in size. For a field along the polar axis, in whichever sense gives the larger result, the least of the three principal strain coefficients is −1.2 pC/N.", "A comparison in PBEsol, with a U of 4.38 eV on Mo, on the crystal relaxed again, gave no result. Under a small strain the magnetic atoms' orbitals changed their filling, so the response couldn't be followed. That relaxation, and any run in PBEsol with phonons or Berry phases, count in this record's times, but not in its values.", "The remaining notes are on the crystal's structure and ground state.", "The crystal's relaxation began in space group P-3m1 with 15 atoms in the primitive cell, and didn't keep that symmetry."]}, "run_times": {"this_property": ["r²SCAN+U finite-difference Γ-point phonons with their ground state (30 atoms, 60 k-points, spin-polarised): 42 min on 16 vCPUs (Intel Xeon).", "r²SCAN+U single point with Berry-phase polarisation, 55 runs (30 atoms, spin-polarised): from 88 s to 6.6 min (both of those: 168 k-points) on 16 vCPUs (Intel Xeon), summing to 3.1 h.", "HSE06 single point (30 atoms, 18 k-points, spin-polarised): 8.7 min on 16 vCPUs (Intel Xeon).", "HSE06 DFPT permittivity and Born charges with their ground state (30 atoms, 18 k-points, further k-points of its own for the field's response, spin-polarised): 16 min on 32 vCPUs (Intel Xeon).", "PBEsol+U single point, 2 runs (30 atoms, 24 k-points, spin-polarised): 26 to 28 s each on 4 vCPUs (AMD EPYC).", "PBEsol+U single point (30 atoms, 128 k-points, spin-polarised): 42 s on 16 vCPUs (AMD EPYC).", "PBEsol+U search for the lowest filling of the orbitals (30 atoms, 8 k-points, spin-polarised, light settings): 2.2 min on 4 vCPUs (AMD EPYC).", "PBEsol+U relaxation, 2 runs (30 atoms, spin-polarised): 34 s (96 k-points, 2 steps) and 44 s (48 k-points, 10 steps) on 16 vCPUs (AMD EPYC).", "PBEsol+U single point with band energies, 3 runs (30 atoms, 96 k-points, spin-polarised): from 38 s (bands at 30 k-points) to 71 s (bands at 118 k-points) on 16 vCPUs (AMD EPYC), summing to 2.5 min.", "PBEsol+U DFPT Γ-point phonons, permittivity and Born charges with their ground state (30 atoms, 96 k-points, further k-points of its own for the field's response, spin-polarised): 18 min on 16 vCPUs (Intel Xeon).", "PBEsol+U single point with Berry-phase polarisation, 9 runs (30 atoms, 280 k-points, spin-polarised): 94 s to 2.7 min each on 16 vCPUs (Intel Xeon), summing to 20 min.", "Together these used 82 vCPU-hours."]}}